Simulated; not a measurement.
{"formula": "Li4Ba2GeSi", "space_group": "Pmm2", "property": "band gap", "method": {"name": "HSE06, without phonons or spin–orbit coupling", "program": "dft", "known_error": "In our tests HSE06 closed several narrow gaps, of up to 0.3 eV, and an optical one of 0.75 eV. A zero can also be false where the real crystal has a lower symmetry."}, "caution": "The crystal's structure or ground state is in some doubt; see the notes after the results.", "values": {"band_gap_eV": 0.0}, "structure": {"cell": {"a": 4.678, "b": 6.729, "c": 6.327}, "sites": [["Li", "2g", 0, 0.1999, 0], ["Li", "2h", 0.5, 0.2989, 0.1768], ["Ba", "1a", 0, 0, 0.4946], ["Ba", "1d", 0.5, 0.5, 0.6838], ["Ge", "1b", 0, 0.5, 0.2826], ["Si", "1c", 0.5, 0, 0.8966]], "relaxed_in": "r²SCAN", "starting_structure": "a calculated one from the Open Quantum Materials Database"}, "ground_state": {"method": "r²SCAN", "program": "dft", "energy_above_hull_meV_per_atom": 0, "band_gap_eV": 0.0, "magnetic_order": "none"}, "notes_on_the_results": {"notes": ["The valence and conduction bands overlap, by at least 0.10 eV.", "The remaining notes are on the crystal's structure and ground state.", "The ground state's bands, in r²SCAN, touch or overlap only slightly, and that functional can close a real gap."]}, "run_times": {"this_property": ["HSE06 single point with band energies (8 atoms, 72 k-points, bands at 5 k-points): 21 s on 16 vCPUs (Intel Xeon)."]}}